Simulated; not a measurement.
{"subject": "Segregation of W in place of Rh to the Σ3 (112)[1-10] symmetric tilt boundary of RhAl (CsCl type)", "series": ["Guests in place of Rh at the Σ3 (112)[1-10] symmetric tilt boundary of RhAl (CsCl type), in which the guest changes", "W in place of Rh at the grain boundaries of RhAl (CsCl type), in which the boundary changes"], "method": "Plane-wave PAW r²SCAN, at a cutoff of 450 eV, with no spin–orbit coupling, zero-point energy or entropy. The periodic cell has 192 sites and one guest for every 0.87 nm² of the boundary, 9.9 Å from its images. Its size is fixed, and its second boundary, whose atoms are held, is 14.8 Å away. The learned potential PET-MAD proposed forms at the boundary from 30 starts. r²SCAN relaxed 3 of those forms, mostly the likeliest to be lowest. The perfect crystal, in a cell of 128 sites, was searched likewise. Throughout, the perfect crystal included, the guest replaces one Rh atom. It may prefer another sort of site, which isn't compared here. A guest beside a vacancy wasn't tried, and a large one may lie lower there. Relaxations ran to 0.015 eV/Å, looser than the program's default, on 4 k-points with a Gaussian smearing of 0.25 eV. Each energy is a single point on 22 k-points, at a smearing of 0.15 eV, with a search for lower electronic states, extrapolated to no smearing. In those the program solves a few k-points and interpolates to the rest, which isn't its default, and the search's trials take a coarser mesh. The other cells' meshes are about as dense. The other methods are such single points on r²SCAN's lowest structures, scaled to their own volume of RhAl: PBEsol (360 eV, lengths × 0.9977) and RPBE (360 eV, lengths × 1.0142). Neighbours are an element's atoms up to 1.25 times as far as its nearest. A segregation energy is a form's energy less that of the guest's lowest form in the perfect crystal, so a negative one means that the boundary binds it. Whether the guest would dissolve or precipitate isn't tested.", "known_errors": "In our tests on 6 cases in conducting compounds, twice the area moved the lowest segregation energy by 0.03 eV on average (3% of the mean size, and at most 0.05 eV), and the change in the work of separation by 0.02 eV on average (2% of the mean size, and at most 0.03 eV). Harder searches on other potentials found a form over 0.05 eV lower, in the bulk or at the boundary, in 1 of 20 random cases, and on the faces in 1 of 20. The wider cells were of NiAl, RuAl and TiN, the searches were in those, ZrN and TaN, and neither had a silicide or an antisite.", "lab_check": "Too few measurements could be compared to pass or fail our segregation energies in conducting compounds. Against the only one, a loosely measured free energy in NiAl, r²SCAN bound the guest too strongly, by 438% of the measured size.", "clean_boundary": {"method": "r²SCAN", "crystal": "CsCl type", "sigma": 3, "disorientation_deg": 60.0, "energy_J_m2": 0.646, "excess_volume_A": 0.18, "work_of_separation_J_m2": 3.93, "roomiest_hole_radius_A": 1.9, "roomiest_hole_radius_in_the_bulk_A": 1.67, "repeat_in_coincidence_cells": 1, "found_by": "A search of 1,212 trials on interatomic potentials, ranked by the learned PET-MAD, varied the grains' slide, the boundary's number of atoms and its repeat, at the crystal's composition. r²SCAN relaxed the lowest candidates, and this is the lowest of those that ended soundly, or the simplest that ties with it."}, "in_the_perfect_crystal": [{"form": "in place of Rh", "r²SCAN": {"site_without_the_guest": {"neighbours": "8 Al at a mean 2.58 Å and 6 Rh at a mean 2.98 Å", "Voronoi_volume_A3": 13.2}, "guest_to_neighbours_A": {"Al": [2.58, 2.58, 2.58, 2.58, 2.58, 2.58, 2.58, 2.58], "Rh": [3.03, 3.03, 3.03, 3.03, 3.03, 3.03]}, "guest_Voronoi_volume_A3": 13.4, "largest_move_of_the_host_A": 0.06, "guest_Bader_charge_e": -2.7, "guest_Hirshfeld_moment_muB": 0.0}, "PBEsol": {"guest_Hirshfeld_moment_muB": 0.0}, "RPBE": {"guest_Hirshfeld_moment_muB": 0.0}}], "at_the_boundary": [{"form": "in place of Rh, on the plane (the roomiest site)", "such_places_per_nm2": 4.6, "r²SCAN": {"site_without_the_guest": {"neighbours": "8 Al at a mean 2.62 Å and 6 Rh at a mean 3.04 Å", "Voronoi_volume_A3": 14.0}, "guest_to_neighbours_A": {"Al": [2.57, 2.65, 2.65, 2.65, 2.69, 2.69, 2.69, 2.69], "Rh": [2.96, 2.96, 2.97, 2.97, 3.13, 3.13]}, "guest_Voronoi_volume_A3": 14.4, "largest_move_of_the_host_A": 0.1, "guest_Bader_charge_e": -2.4, "guest_Hirshfeld_moment_muB": 0.0, "segregation_energy_eV": -0.52}, "PBEsol": {"guest_Hirshfeld_moment_muB": 0.0}, "RPBE": {"guest_Hirshfeld_moment_muB": 0.0}}, {"form": "in place of Rh, 1.4 Å from the plane", "such_places_per_nm2": 9.2, "r²SCAN": {"site_without_the_guest": {"neighbours": "7 Al at a mean 2.58 Å and 6 Rh at a mean 2.95 Å", "Voronoi_volume_A3": 13.7}, "guest_to_neighbours_A": {"Rh": [2.59, 3.0, 3.0, 3.06, 3.07, 3.13], "Al": [2.61, 2.62, 2.62, 2.63, 2.64, 2.64, 2.66]}, "guest_Voronoi_volume_A3": 14.2, "largest_move_of_the_host_A": 0.1, "guest_Bader_charge_e": -1.86, "guest_Hirshfeld_moment_muB": 0.0, "segregation_energy_eV": 0.04}}, {"form": "in place of Rh, 2.5 Å from the plane (the tightest site)", "such_places_per_nm2": 9.2, "r²SCAN": {"site_without_the_guest": {"neighbours": "8 Al at a mean 2.58 Å and 6 Rh at a mean 2.98 Å", "Voronoi_volume_A3": 13.3}, "guest_to_neighbours_A": {"Al": [2.58, 2.58, 2.59, 2.59, 2.6, 2.6, 2.6, 2.63], "Rh": [3.0, 3.0, 3.05, 3.05, 3.05, 3.12]}, "guest_Voronoi_volume_A3": 13.6, "largest_move_of_the_host_A": 0.07, "guest_Bader_charge_e": -2.51, "guest_Hirshfeld_moment_muB": 0.0, "segregation_energy_eV": 0.2}}], "lowest_form": {"segregation_energy_eV": {"r²SCAN": -0.52, "PBEsol": -0.52, "RPBE": -0.47}, "agreement": "The methods agree on the sign. In r²SCAN, PBEsol and RPBE the boundary binds the guest. They span 0.05 eV, or 10% of the largest."}, "cohesion": {"method": "The cell is parted at the weakest cut that was found for the clean boundary (others may be as weak) by 13 Å of vacuum, with a dipole correction, and relaxed. The change in the work of separation is the guest's energy on the faces less that in its lowest form at the boundary (Rice and Wang's measure), so a positive one strengthens it and a negative one embrittles it. This is ideal brittle parting, with no plasticity, and it matters only as far as the guest gathers there. r²SCAN relaxed 4 of the potential's forms on the faces.", "lab_check": "Too few measurements could be compared to pass or fail our changes to cohesion in conducting compounds. r²SCAN had the right sign for 0 of 2 guests that mechanical tests find to strengthen NiAl's boundaries, or for 2 of 2 with the guest left where the cut finds it. No other compound was checked.", "with_the_guest_in_its_lowest_form_on_or_just_under_either_face": {"form": "in place of Rh, 0.9 Å beneath the outermost plane of a face that ends in Al and Rh, though open to the vacuum", "r²SCAN": {"site_without_the_guest": {"neighbours": "7 Al at a mean 2.56 Å and 5 Rh at a mean 2.97 Å", "Voronoi_volume_A3": 15.5}, "guest_to_neighbours_A": {"Al": [2.61, 2.68, 2.68, 2.69, 2.71, 2.71, 2.75], "Rh": [2.67, 2.68, 3.12, 3.14, 3.14]}, "largest_move_of_the_host_A": 0.19, "guest_Bader_charge_e": -1.09, "guest_Hirshfeld_moment_muB": 0.72, "change_in_work_function_eV": 0.12, "segregation_energy_eV": 0.3}, "PBEsol": {"guest_Hirshfeld_moment_muB": 0.0}, "RPBE": {"guest_Hirshfeld_moment_muB": 0.0}, "change_in_work_of_separation_eV_per_guest": {"r²SCAN": 0.82, "PBEsol": 0.76, "RPBE": 0.82}, "at_this_coverage": {"r²SCAN": {"J_m2": 0.15, "percent_of_the_clean_work": 3.8}}, "agreement": "The methods agree on the sign. In r²SCAN, PBEsol and RPBE it raises the work of separation of the boundary. They span 0.06 eV, or 7% of the largest."}, "with_the_guest_left_where_that_cut_finds_it": {"form": "in place of Rh, in the outermost plane of a face that ends in Al and Rh", "r²SCAN": {"site_without_the_guest": {"neighbours": "5 Al at a mean 2.50 Å and 3 Rh at a mean 2.93 Å"}, "guest_to_neighbours_A": {"Al": [2.6, 2.61, 2.67, 2.67, 2.7], "Rh": [2.78, 2.79, 3.16]}, "largest_move_of_the_host_A": 0.25, "guest_Bader_charge_e": -1.28, "guest_Hirshfeld_moment_muB": 1.66, "change_in_work_function_eV": 0.04, "segregation_energy_eV": 0.71}, "PBEsol": {"guest_Hirshfeld_moment_muB": 0.95}, "RPBE": {"guest_Hirshfeld_moment_muB": 1.25}, "change_in_work_of_separation_eV_per_guest": {"r²SCAN": 1.24, "PBEsol": 1.35, "RPBE": 1.33}, "at_this_coverage": {"r²SCAN": {"J_m2": 0.23, "percent_of_the_clean_work": 5.8}}, "agreement": "The methods agree on the sign. In r²SCAN, PBEsol and RPBE it raises the work of this parting, which isn't the easiest. They span 0.11 eV, or 8% of the largest."}}, "structure": {"about": "The lowest form at the boundary, relaxed in r²SCAN, in Å, from the guest outwards. The boundary is normal to z.", "cell": [[8.425, 5.159, 0.0], [-8.425, 5.159, 0.0], [0.0, 0.0, 29.547]], "atoms": "W 0.00 0.00 0.00; Al 0.01 -2.57 0.00; Al 0.01 2.65 0.00; Al 0.00 -0.72 2.55; Al 0.00 -0.72 -2.55; Al 2.12 1.00 1.33; Al 2.12 1.00 -1.33; Al -2.12 1.00 -1.33; Al -2.12 1.00 1.33; Rh -2.08 -1.58 1.39; Rh -2.08 -1.58 -1.39; Rh 2.09 -1.58 -1.39; Rh 2.09 -1.58 1.39; Rh 0.00 1.86 2.52; Rh 0.00 1.86 -2.52; Rh 0.00 -3.33 2.53; Rh 0.00 -3.33 -2.53; Rh -4.25 0.12 0.00; Rh 4.26 0.12 0.00; Rh -2.11 0.15 3.78; Rh -2.11 0.15 -3.78; Rh 2.11 0.15 3.78; Rh 2.11 0.15 -3.78; Rh -2.11 3.59 -1.37; Rh -2.11 3.59 1.37; Rh 2.12 3.59 1.37; Rh 2.12 3.59 -1.37; Al -4.18 -2.45 0.00; Al 4.18 -2.45 0.00; Al -4.20 -0.72 2.48; Al -4.20 -0.72 -2.48; Al -2.11 -2.44 3.73; Al -2.11 -2.44 -3.73; Al 2.11 -2.44 -3.73; Al 2.11 -2.44 3.73; Al 4.21 -0.72 2.48; Al 4.21 -0.72 -2.48; Al 0.00 1.01 4.95; Al 0.00 1.01 -4.95; Al -2.10 2.72 3.73; Al -2.10 2.72 -3.73; Al 2.11 2.72 3.73; Al 2.11 2.72 -3.73; Rh 0.00 -5.08 0.00; Al 0.00 4.43 2.48; Al 0.00 4.43 -2.48; Rh 0.00 -1.58 4.97; Rh 0.00 -1.58 -4.97; Rh -4.20 1.84 -2.51; Rh -4.20 1.84 2.51; Rh 4.21 1.84 2.51; Rh 4.21 1.84 -2.51; Rh 0.00 3.58 4.96; Rh 0.00 3.58 -4.96; Al 0.00 -4.15 4.95; Al 0.00 -4.15 -4.95; Al -6.32 0.98 1.35; Al -6.32 0.98 -1.35; Al 6.32 0.98 1.35; Al 6.32 0.98 -1.35; Al 2.11 -0.71 6.18; Al -2.11 -0.71 6.18; Al 2.11 -0.71 -6.18; Al -2.11 -0.71 -6.18; Al -4.21 1.01 4.95; Al -4.21 1.01 -4.95; Al 4.21 1.01 4.95; Al 4.21 1.01 -4.95; Rh 4.21 -1.57 4.96; Rh 4.21 -1.57 -4.96; Rh -4.21 -1.57 4.96; Rh -4.21 -1.57 -4.96; Rh 2.11 1.87 6.18; Rh 2.11 1.87 -6.18; Rh -2.11 1.87 6.18; Rh -2.11 1.87 -6.18; Rh 2.11 -3.28 6.18; Rh -2.11 -3.28 6.18; Rh 2.11 -3.28 -6.18; Rh -2.11 -3.28 -6.18; Rh -6.31 0.15 3.78; Rh -6.31 0.15 -3.78; Rh 6.32 0.15 3.78; Rh 6.32 0.14 -3.78; Rh 0.00 0.16 7.39; Rh 0.00 0.16 -7.39; Al 0.00 -2.43 7.40; Al 0.00 -2.43 -7.40; Al 0.00 2.73 7.39; Al 0.00 2.73 -7.39; Rh 4.21 0.16 7.39; Rh 4.21 0.16 -7.39; Rh -4.21 0.15 7.39; Rh -4.21 0.16 -7.39; Al 4.21 -2.42 7.39; Al 4.21 -2.42 -7.39; Al -4.21 -2.42 7.39; Al -4.21 -2.42 -7.39; Al 6.32 -0.71 6.18; Al 6.32 -0.71 -6.18; Al -6.32 -0.71 6.18; Al -6.32 -0.71 -6.18; Al 2.10 1.02 8.60; Al 2.10 1.02 -8.60; Al -2.11 1.02 8.60; Al -2.11 1.02 -8.60; Rh 0.00 -5.01 7.39; Rh 0.00 -5.01 -7.39; Rh 2.10 -1.57 8.60; Rh 2.10 -1.56 -8.60; Rh -2.11 -1.57 8.60; Rh -2.11 -1.57 -8.60; Rh 2.10 3.59 8.60; Rh 2.10 3.59 -8.60; Rh -2.11 3.59 8.60; Rh -2.11 3.59 -8.60; Al 0.00 -0.70 9.83; Al 0.00 -0.70 -9.83; Rh 0.00 1.88 9.82; Rh 0.00 1.88 -9.82; Rh 0.00 -3.28 9.82; Rh 0.00 -3.28 -9.82; Al 4.21 -0.70 9.83; Al 4.21 -0.70 -9.83; Al -4.22 -0.70 9.83; Al 6.32 1.02 8.60; Al -4.22 -0.70 -9.83; Al 6.32 1.02 -8.60; Al -6.32 1.02 8.60; Al -6.32 1.02 -8.60; Al 0.00 4.46 9.83; Al 0.00 4.46 -9.83; Rh 4.21 1.88 9.82; Rh 4.21 1.88 -9.82; Rh -4.22 1.88 9.82; Rh -4.22 1.88 -9.82; Rh 2.10 0.16 11.00; Rh 2.10 0.16 -11.00; Rh -2.11 0.16 11.00; Rh -2.11 0.16 -11.00; Al 2.10 -2.41 11.05; Al 2.10 -2.41 -11.05; Al -2.11 -2.41 11.05; Al -2.11 -2.41 -11.05; Al 2.10 2.75 11.05; Al 2.10 2.75 -11.05; Al -2.11 2.75 11.05; Al -2.11 2.75 -11.05; Al -0.01 1.03 12.29; Al -0.01 1.03 -12.29; Rh -0.01 -1.53 12.26; Rh -0.01 -1.53 -12.26; Rh 6.31 0.16 11.00; Rh 6.31 0.16 -11.00; Rh -6.32 0.16 11.00; Rh -6.32 0.16 -11.00; Rh -0.01 3.63 12.26; Rh -0.01 3.63 -12.26; Al -0.01 -4.13 12.29; Al -0.01 -4.13 -12.29; Al 4.21 1.03 12.29; Al 4.21 1.03 -12.29; Al -4.22 1.03 12.29; Al -4.22 1.03 -12.29; Rh 4.21 -1.53 12.26; Rh 4.21 -1.53 -12.26; Rh -4.22 -1.53 12.26; Rh -4.22 -1.53 -12.26; Al 2.10 -0.66 13.43; Al 2.10 -0.66 -13.43; Al -2.11 -0.66 13.43; Al -2.11 -0.66 -13.43; Rh 2.10 1.90 13.40; Rh 2.10 1.90 -13.40; Rh -2.11 1.90 13.40; Rh -2.11 1.90 -13.40; Rh 2.10 -3.26 13.40; Rh 2.10 -3.26 -13.40; Rh -2.11 -3.26 13.40; Rh -2.11 -3.26 -13.40; Rh -0.01 0.20 14.77; Al 6.31 -0.66 13.43; Al 6.31 -0.66 -13.43; Al -6.32 -0.66 13.43; Al -6.32 -0.66 -13.43; Al -0.01 -2.38 14.77; Al -0.01 2.78 14.77; Rh 4.21 0.20 14.77; Rh -4.22 0.20 14.77; Al 4.21 -2.38 14.77; Al -4.22 -2.38 14.77; Rh -0.01 -4.96 14.77"}, "run_times": ["relaxations with the learned potential PET-MAD, which propose the guest's sites, 3 runs (128 to 192 atoms): 53 to 174 s each on 16 vCPUs (AMD EPYC, Intel Xeon).", "r²SCAN relaxation, 7 runs (128 to 192 atoms): 104 to 1,265 s each on 8 vCPUs (AMD EPYC, Intel Xeon).", "r²SCAN single point, with a search for lower electronic states, in the DFT code, 5 runs (128 to 192 atoms): 32 to 99 s each on one H100.", "r²SCAN single point, with a search for lower electronic states, in the DFT code, 4 runs (128 to 192 atoms): 352 to 1,670 s each on 16 vCPUs (AMD EPYC, Intel Xeon).", "PBEsol stresses of the perfect crystal, for its lattice, in the DFT code (2 atoms): 10 s on 16 vCPUs (AMD EPYC).", "PBEsol single point, with a search for lower electronic states, in the DFT code (128 atoms): 77 s on 16 vCPUs (Intel Xeon).", "PBEsol single point, with a search for lower electronic states, in the DFT code, 6 runs (128 to 192 atoms): 21 to 52 s each on one H100.", "RPBE stresses of the perfect crystal, for its lattice, in the DFT code (2 atoms): 8 s on 16 vCPUs (AMD EPYC).", "RPBE single point, with a search for lower electronic states, in the DFT code (128 atoms): 123 s on 16 vCPUs (Intel Xeon).", "RPBE single point, with a search for lower electronic states, in the DFT code, 2 runs (128 to 192 atoms): 17 to 28 s each on one H200.", "r²SCAN single point, with a search for lower electronic states, in the DFT code, 2 runs (192 atoms): 46 to 66 s each on one H200.", "RPBE single point, with a search for lower electronic states, in the DFT code, 4 runs (192 atoms): 26 to 57 s each on one H100.", "r²SCAN relaxation, 8 runs (192 atoms): 14 to 29 s each on one H100."]}